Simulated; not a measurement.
{"material": "amorphous SiO₂/largely crystalline HfO₂ with an oxide layer of 75% U and 25% Be", "family": "dipole layers between amorphous silica and largely crystalline hafnia", "design": {"dopant": "Be", "codopant": "U", "share": 75}, "added_cations_1e14_per_cm2": {"Be": 1.81, "U": 5.44}, "method": "Learned potentials made this structure. NEP89 quenched the two films, and PET-MAD relaxed them, and then, with every mass set to 25 u, melted the middle of the stack at 5000 K, held it at 3200 K for 4.5 ps, cooled it to 1400 K in 9 ps and then to 100 K, and relaxed it. r²SCAN at 500 eV (PAW, Γ point, dipole correction) then relaxed it for up to 12 steps, towards 0.12 eV/Å. Atoms tagged 0 stayed where the potentials put them, and those tagged 2 moved as one body. The undoped stacks' and crystalline oxides' values were calculated beforehand in the DFT code, with the same PAW files. A threshold shift is the vacuum step of a blank, which is the same stack with a layer of HfO₂, less this stack's.", "check_against_measurements": "This method missed its check: for six elements, differences between mean shifts were 0.32 V off, where 0.25 was allowed and predicting no change gives 0.44. That supports a large change's direction, and not its size. The other quantities are unchecked. No measured shift was compared for Be. No measured shift was compared for U.", "limits": "There is no silicon channel, gate metal or fixed charge, and the layer was put at the interface by hand. The potentials have no explicit long-range electrostatics. PET-MAD's energies favour large dipoles more than r²SCAN's do, so it probably exaggerates differences between layers. The slab's free faces can set its gap. The melt's height is fixed by an assumed volume for each oxide, which the added thickness mostly repeats.", "note": "This is one small glass. Its step scatters from glass to glass by 0.6 to 1.2 V, depending on the layer, so only the mean of many is a prediction. A state's shares are as the DFT code divides it among the atoms, and another division would give other shares.", "zero_of_the_shifts": "The blank only adds HfO₂ to HfO₂, which should shift nothing, yet its vacuum step lies 0.26 ± 0.05 V from that of the stack with no layer, for an unknown cause. So the zero of these shifts is unsure by about that much, and those from the blank were mostly more negative than the measured ones. This layer's mean shift is negative from the blank and positive from the stack with no layer, so the calculation doesn't show which way it moves a threshold.", "threshold_shift_of_all_cells_V": {"mean": -0.044, "standard_error": 0.062, "cells": 123, "mean_from_the_stack_with_no_layer": 0.228}, "r2SCAN": {"vacuum_step_hafnia_less_silica_eV": -1.954, "slab_gap_eV": 1.179, "highest_filled_state_shares": {"Si": 0.01, "O": 0.95, "Hf": 0.04, "U": 0.0, "Be": 0.0}, "lowest_empty_state_shares": {"Si": 0.0, "O": 0.08, "Hf": 0.0, "U": 0.92, "Be": 0.0}, "threshold_shift_V": -0.35, "largest_force_left_eV_per_angstrom": 0.106, "dopants": {"Be": {"effective_coordination_number": 3.01, "oxygen_bond_angstrom": 1.583, "share_of_its_oxygens_on_Si": 0.0, "share_of_its_oxygens_on_Hf": 1.0}, "U": {"effective_coordination_number": 3.83, "oxygen_bond_angstrom": 1.962, "share_of_its_oxygens_on_Si": 0.46, "share_of_its_oxygens_on_Hf": 0.33}}, "Si_O_Si_bridges": 37, "oxygens_on_one_Si": 22, "O_O_bonds": 0}, "structure_from_the_learned_potentials": {"cell_angstrom": [10.5, 10.5, 30.0], "elements": "Si O Si Si Si O O Si O O Si O O O O O Si O Si O O O O Si O Si Si O O O O Si O O O Si Si Si O O O Si Si Si Si O Si O O O O O O Si O O Si O O O O O O O O O Si O O Si O O Hf Hf O O O O Hf O Hf O O O O O O O Hf O O O O Hf Hf O O O Hf Hf O O Hf Hf O O O Hf O O O O O O O Hf Hf O Hf O O O O O O O O Hf O Hf O Hf Hf O O Hf O Hf O Hf O Hf Hf O U U O O O O O O O O U O U O O O Be O O O Be O O O O U U O", "tags": "0001010000011000011101010110001101000011101101101010110000110100111010112122212111221112112122221221222122112211222122111122111212112112212211111111111111111111111111111111", "positions_angstrom": [[4.517, 4.554, 6.252], [3.075, 4.313, 6.945], [4.161, 9.939, 6.269], [5.171, 0.001, 11.491], [8.043, 7.101, 6.334], [4.283, 0.67, 10.305], [4.951, 3.144, 5.595], [3.866, 0.668, 8.75], [1.1, 3.578, 8.612], [8.564, 9.489, 8.7], [5.426, 1.963, 6.612], [8.725, 8.688, 11.258], [6.34, 6.632, 12.698], [9.339, 2.092, 8.34], [1.422, 2.11, 6.504], [8.844, 5.83, 5.738], [1.598, 0.598, 7.085], [10.416, 8.436, 13.824], [2.158, 3.224, 16.268], [1.074, 5.52, 13.852], [9.036, 8.365, 6.396], [3.951, 6.346, 11.051], [6.899, 2.22, 7.178], [10.366, 1.032, 15.664], [2.257, 0.732, 8.564], [4.092, 7.95, 11.261], [9.333, 9.682, 10.104], [7.51, 6.721, 7.832], [4.508, 1.939, 7.966], [8.569, 0.456, 6.443], [1.371, 9.802, 12.136], [1.382, 8.666, 10.977], [5.689, 4.797, 7.358], [9.104, 3.957, 15.488], [2.621, 10.382, 6.049], [6.006, 6.187, 8.131], [9.541, 4.578, 6.453], [8.461, 1.982, 6.959], [5.376, 8.906, 11.07], [5.959, 6.094, 9.716], [0.346, 9.154, 9.849], [9.264, 9.726, 7.233], [4.347, 4.245, 14.514], [0.986, 9.651, 13.706], [1.624, 3.633, 7.059], [3.173, 2.942, 17.494], [8.866, 7.226, 17.415], [5.227, 0.574, 5.797], [3.087, 3.274, 14.908], [0.638, 4.596, 6.194], [0.974, 7.207, 11.586], [5.017, 7.252, 7.41], [0.912, 1.428, 18.737], [3.888, 9.219, 13.941], [9.304, 4.631, 8.087], [4.519, 5.859, 5.261], [5.155, 7.275, 5.784], [0.322, 10.137, 7.278], [2.887, 8.598, 10.383], [4.399, 10.409, 12.938], [6.736, 7.377, 5.4], [4.939, 8.902, 15.142], [4.384, 8.617, 5.362], [4.37, 9.854, 7.908], [0.287, 0.495, 14.204], [9.614, 3.429, 10.536], [0.214, 0.014, 18.357], [8.979, 3.137, 5.937], [2.394, 9.458, 14.522], [10.008, 3.449, 8.972], [3.657, 7.936, 12.884], [6.683, 3.582, 10.502], [3.704, 2.86, 23.219], [10.425, 5.377, 15.538], [8.947, 1.449, 22.734], [3.706, 1.488, 24.694], [1.957, 3.978, 22.917], [3.783, 2.621, 21.017], [0.205, 2.863, 23.214], [1.208, 9.291, 18.628], [5.212, 1.105, 20.69], [3.443, 0.135, 20.336], [5.452, 1.449, 22.733], [3.702, 6.747, 24.664], [9.171, 0.044, 19.059], [7.231, 7.995, 20.996], [6.958, 0.13, 20.341], [1.959, 9.234, 22.905], [5.415, 6.761, 20.448], [8.425, 5.933, 11.43], [7.204, 4.308, 24.738], [0.2, 7.816, 21.159], [3.701, 4.305, 24.739], [0.207, 8.118, 23.185], [5.452, 5.456, 24.303], [8.953, 3.975, 22.922], [9.209, 0.668, 10.677], [3.71, 9.544, 24.723], [8.957, 0.193, 24.311], [1.865, 5.648, 20.746], [5.452, 3.976, 22.927], [0.206, 4.308, 24.732], [7.207, 8.114, 23.19], [3.924, 3.74, 19.142], [0.204, 6.748, 24.657], [5.45, 6.703, 22.711], [8.733, 1.223, 15.705], [8.963, 6.655, 20.666], [5.462, 9.232, 22.908], [1.956, 6.707, 22.707], [7.9, 8.494, 16.951], [5.809, 7.87, 18.757], [7.202, 1.49, 24.695], [0.208, 9.545, 24.723], [0.206, 1.489, 24.684], [8.761, 1.54, 20.558], [3.708, 8.115, 23.187], [7.202, 6.748, 24.666], [7.357, 4.271, 18.536], [3.855, 8.021, 21.102], [1.433, 4.639, 16.534], [4.332, 4.406, 12.869], [8.948, 6.704, 22.708], [7.211, 9.545, 24.729], [7.127, 2.524, 21.141], [1.857, 3.824, 19.756], [6.525, 0.129, 17.559], [1.956, 5.456, 24.296], [6.531, 0.828, 11.65], [7.202, 2.862, 23.22], [8.979, 3.167, 19.297], [7.37, 9.188, 19.027], [8.954, 5.456, 24.298], [5.763, 3.827, 15.086], [7.247, 5.513, 20.253], [5.459, 0.194, 24.312], [1.96, 1.451, 22.732], [7.563, 2.899, 14.969], [8.957, 9.233, 22.906], [1.96, 0.194, 24.309], [3.349, 7.289, 17.29], [1.84, 1.546, 20.51], [1.938, 8.86, 20.366], [10.313, 5.191, 20.456], [6.33, 5.166, 11.589], [7.092, 10.018, 15.545], [7.29, 3.766, 12.925], [5.344, 5.023, 18.319], [7.752, 9.062, 14.076], [7.058, 2.826, 17.144], [0.925, 2.199, 15.993], [8.667, 1.824, 13.298], [0.76, 10.472, 20.931], [2.006, 6.995, 19.505], [2.438, 5.646, 12.432], [8.253, 5.726, 17.606], [4.907, 6.862, 16.602], [8.934, 6.188, 14.158], [8.972, 7.781, 18.968], [3.914, 5.746, 15.031], [6.247, 1.691, 17.76], [6.459, 6.565, 15.808], [6.271, 1.108, 14.923], [10.18, 7.058, 16.565], [10.389, 3.707, 19.952], [5.393, 2.209, 18.994], [0.001, 10.358, 16.756], [0.054, 2.597, 21.125], [1.877, 4.342, 11.32], [8.13, 2.24, 11.545], [8.982, 7.338, 12.705], [3.94, 5.316, 20.545]]}, "structure_after_r2SCAN": {"cell_angstrom": [10.5, 10.5, 30.0], "elements": "Si O Si Si Si O O Si O O Si O O O O O Si O Si O O O O Si O Si Si O O O O Si O O O Si Si Si O O O Si Si Si Si O Si O O O O O O Si O O Si O O O O O O O O O Si O O Si O O Hf Hf O O O O Hf O Hf O O O O O O O Hf O O O O Hf Hf O O O Hf Hf O O Hf Hf O O O Hf O O O O O O O Hf Hf O Hf O O O O O O O O Hf O Hf O Hf Hf O O Hf O Hf O Hf O Hf Hf O U U O O O O O O O O U O U O O O Be O O O Be O O O O U U O", "tags": "0001010000011000011101010110001101000011101101101010110000110100111010112122212111221112112122221221222122112211222122111122111212112112212211111111111111111111111111111111", "positions_angstrom": [[4.517, 4.554, 6.252], [3.075, 4.313, 6.945], [4.161, 9.939, 6.269], [5.151, -0.076, 11.471], [8.043, 7.101, 6.334], [4.255, 0.626, 10.313], [4.951, 3.144, 5.595], [3.866, 0.668, 8.75], [1.1, 3.578, 8.612], [8.564, 9.489, 8.7], [5.426, 1.963, 6.612], [8.657, 8.632, 11.265], [6.27, 6.539, 12.696], [9.339, 2.092, 8.34], [1.422, 2.11, 6.504], [8.844, 5.83, 5.738], [1.598, 0.598, 7.085], [10.445, 8.226, 13.81], [2.047, 3.028, 16.233], [0.913, 5.346, 13.774], [9.036, 8.365, 6.396], [3.942, 6.253, 11.071], [6.899, 2.22, 7.178], [10.266, 0.813, 15.695], [2.257, 0.732, 8.564], [4.082, 7.867, 11.238], [9.316, 9.612, 10.12], [7.51, 6.721, 7.832], [4.508, 1.939, 7.966], [8.569, 0.456, 6.443], [1.331, 9.676, 12.148], [1.375, 8.566, 10.966], [5.689, 4.797, 7.358], [9.001, 3.78, 15.4], [2.621, 10.382, 6.049], [6.006, 6.187, 8.131], [9.541, 4.578, 6.453], [8.461, 1.982, 6.959], [5.364, 8.83, 11.051], [5.973, 6.072, 9.723], [0.312, 9.047, 9.864], [9.264, 9.726, 7.233], [4.224, 4.032, 14.46], [0.962, 9.496, 13.715], [1.624, 3.633, 7.059], [3.075, 2.807, 17.458], [8.716, 6.941, 17.434], [5.227, 0.574, 5.797], [2.959, 3.066, 14.855], [0.638, 4.596, 6.194], [1.018, 7.09, 11.565], [5.017, 7.252, 7.41], [0.783, 1.108, 18.744], [3.882, 9.131, 13.932], [9.304, 4.631, 8.087], [4.519, 5.859, 5.261], [5.155, 7.275, 5.784], [0.322, 10.137, 7.278], [2.88, 8.53, 10.372], [4.396, 10.321, 12.929], [6.736, 7.377, 5.4], [4.932, 8.756, 15.125], [4.384, 8.617, 5.362], [4.37, 9.854, 7.908], [0.189, 0.292, 14.227], [9.571, 3.384, 10.532], [0.06, -0.292, 18.362], [8.979, 3.137, 5.937], [2.385, 9.354, 14.518], [10.008, 3.449, 8.972], [3.653, 7.859, 12.867], [6.63, 3.502, 10.502], [3.56, 2.527, 23.223], [10.302, 5.204, 15.458], [8.803, 1.116, 22.738], [3.562, 1.154, 24.697], [1.812, 3.645, 22.921], [3.638, 2.307, 21.028], [0.061, 2.53, 23.218], [1.022, 8.952, 18.605], [5.069, 0.826, 20.689], [3.317, -0.164, 20.296], [5.308, 1.116, 22.737], [3.558, 6.414, 24.668], [9.019, -0.262, 19.065], [7.095, 7.698, 20.977], [6.8, -0.163, 20.339], [1.815, 8.901, 22.909], [5.24, 6.412, 20.431], [8.349, 5.842, 11.48], [7.06, 3.975, 24.742], [0.091, 7.456, 21.15], [3.557, 3.972, 24.743], [0.063, 7.784, 23.189], [5.308, 5.123, 24.307], [8.808, 3.642, 22.926], [9.232, 0.608, 10.712], [3.566, 9.21, 24.727], [8.813, -0.14, 24.315], [1.682, 5.35, 20.766], [5.308, 3.642, 22.931], [0.062, 3.975, 24.736], [7.063, 7.781, 23.193], [3.766, 3.482, 19.188], [0.059, 6.414, 24.661], [5.306, 6.37, 22.715], [8.64, 1.053, 15.721], [8.839, 6.346, 20.679], [5.317, 8.899, 22.912], [1.812, 6.374, 22.711], [7.708, 8.195, 16.978], [5.625, 7.613, 18.762], [7.057, 1.156, 24.699], [0.064, 9.212, 24.727], [0.062, 1.156, 24.688], [8.6, 1.23, 20.56], [3.564, 7.782, 23.191], [7.057, 6.415, 24.67], [7.196, 4.007, 18.583], [3.725, 7.703, 21.096], [1.289, 4.435, 16.45], [4.257, 4.242, 12.82], [8.804, 6.371, 22.712], [7.067, 9.211, 24.732], [6.971, 2.209, 21.143], [1.728, 3.515, 19.769], [6.404, -0.073, 17.534], [1.812, 5.123, 24.3], [6.525, 0.748, 11.57], [7.057, 2.528, 23.224], [8.807, 2.863, 19.298], [7.218, 8.853, 19.097], [8.81, 5.122, 24.302], [5.632, 3.581, 15.012], [7.114, 5.21, 20.294], [5.315, -0.14, 24.316], [1.816, 1.118, 22.736], [7.45, 2.7, 14.962], [8.812, 8.9, 22.91], [1.816, -0.14, 24.313], [3.157, 7.248, 17.148], [1.703, 1.23, 20.517], [1.818, 8.538, 20.322], [10.143, 4.861, 20.454], [6.247, 5.073, 11.567], [7.044, 9.81, 15.624], [7.292, 3.634, 12.909], [5.182, 4.859, 18.459], [7.715, 8.907, 14.101], [6.892, 2.625, 17.104], [0.844, 1.952, 16.043], [8.533, 1.609, 13.302], [0.648, 10.129, 20.914], [1.911, 6.648, 19.479], [2.412, 5.592, 12.497], [8.142, 5.432, 17.657], [4.72, 6.683, 16.61], [8.753, 6.122, 14.163], [8.839, 7.493, 18.98], [3.763, 5.544, 14.954], [6.1, 1.487, 17.75], [6.276, 6.212, 15.931], [6.229, 0.847, 14.874], [10.01, 6.84, 16.547], [10.199, 3.383, 19.971], [5.278, 1.986, 19.0], [-0.169, 10.101, 16.753], [-0.101, 2.272, 21.118], [1.829, 4.277, 11.431], [8.121, 2.164, 11.554], [8.851, 7.289, 12.738], [3.765, 4.996, 20.64]]}, "run_times": ["melt and quench of 2 cells with the learned potential PET-MAD, 64 runs (172 atoms): 2,895 to 4,950 s each on 4 vCPUs (AMD EPYC, Intel Xeon).", "r²SCAN relaxation, 128 runs (172 atoms): 465 to 4,455 s each on 16 vCPUs (AMD EPYC, Intel Xeon).", "HSE06 single point, 4 runs (172 atoms): 569 to 924 s each on 16 vCPUs (AMD EPYC)."]}